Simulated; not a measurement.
{"formula": "Li2SrHgF8", "space_group": "P-1", "property": "effective masses", "method": {"name": "r²SCAN without spin–orbit coupling or phonons, as the bare bands' conductivity masses, averaged over each edge's carriers at 300 K", "program": "The DFT code and BoltzTraP2 26.3.1"}, "notes": ["A carrier's mass is the harmonic mean over directions.", "The distance to the next band is the least at one k-point, among the states within 0.1 eV of the edge.", "Spin–orbit coupling on its heavy atoms can change the masses markedly.", "Values are capped at 50 mₑ. A heavier mass is only rough, and the interpolation's noise can make it far too light.", "Coordinates of k are in the reciprocal axes of the conventional cell."], "caution": "Some of these results are doubtful; see the notes after them.", "values": {"electron_mass_mₑ": 17, "electron_masses_by_direction_mₑ": {"at 20° from [10−1]": 7.8, "at 14° from b": 24, "at 19° from [1−11]": "over 50"}, "electron_density_of_states_mass_mₑ": 18, "effective_density_of_conduction_states_at_300_K_per_cm3": 2e+21, "conduction_bottom_at": "near k = (0.28, −0.35, 0.12)", "distance_to_the_next_conduction_band_eV": 4.9, "hole_mass_mₑ": 7.8, "hole_masses_by_direction_mₑ": {"at 13° from the normal to the ab plane": 4.2, "at 19° from a": 8.6, "at 19° from b": 36}, "hole_density_of_states_mass_mₑ": 15, "effective_density_of_valence_states_at_300_K_per_cm3": 1.5e+21, "valence_top_at": "zone-boundary point k = (0.5, 0.5, 0.5)", "distance_to_the_next_valence_band_eV": 0.22}, "structure": {"cell": {"a": 3.982, "b": 5.38, "c": 7.999, "alpha": 75.84, "beta": 83.62, "gamma": 90.52}, "sites": [["Li", "2i", 0.469, 0.3914, 0.1669], ["Sr", "1a", 0, 0, 0], ["Hg", "1b", 0, 0, 0.5], ["F", "2i", 0.1378, 0.8068, 0.3293], ["F", "2i", 0.0638, 0.7124, 0.7967], ["F", "2i", 0.4, 0.229, 0.4233], ["F", "2i", 0.4943, 0.7295, 0.0442]], "relaxed_in": "r²SCAN", "starting_structure": "a calculated one from the Alexandria database"}, "ground_state": {"method": "r²SCAN", "program": "dft", "energy_above_hull_meV_per_atom": 63, "magnetic_order": "none"}, "notes_on_the_results": {"notes": ["Electrons, whose edge lies at a point near k = (0.28, −0.35, 0.12): 7.75 mₑ at 20° from [10−1], 24.5 at 14° from b and 170 at 19° from [1−11], with a harmonic mean of 17.1. Their density-of-states mass, with all bands and valleys, is 18.3 mₑ. At the edge's own wavevector, the next band lies 6.29 eV higher. Among the states within 0.1 eV of the edge, that vertical distance falls to about 4.90 eV.", "The valence band comes within 0.02 eV of its top at a point near k = (0.28, −0.35, 0.12) too.", "The gap of these bands, 0.58 eV, is well under HSE06's with spin–orbit coupling, 1.61, so their edges may be other states than the real ones, or have other shapes.", "The remaining notes are on the crystal's structure and ground state.", "The crystal's relaxation moved far from the starting structure.", "At its size, the gap in r²SCAN is typically 20 to 40% too narrow, by our tests, and can be under half the real one."], "on_the_method": {"known_error": "We have no test on bands as narrow as its electrons' and holes', whose masses depend strongly on the functional, and whose real carriers often hop as small polarons."}}, "run_times": {"this_property": ["r²SCAN single point with band energies, 5 runs (12 atoms, 160 k-points): from 6 s to 11 s (both of those: bands at 320 k-points) on 16 vCPUs, summing to 45 s.", "BoltzTraP2, band interpolation and Boltzmann transport (12 atoms, 5 bands, 446 irreducible k-points): 5 s on 4 vCPUs (Intel Xeon).", "Together these used 12 vCPU-minutes."]}}